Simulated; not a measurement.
{"material": "amorphous Si₄₆H₃₅N₁₉ at 1.956 g/cm³", "family": "covalent amorphous films", "design": {"base": "Si", "second": "N", "second_percent": 19, "third": "H", "third_percent": 35, "fourth": null, "fourth_percent": 0, "packing": 84}, "nominal_atomic_percent": {"H": 35.0, "N": 19.0, "Si": 46.0}, "method": "One cell of this glass, which learned potentials quenched from the melt and DFT then relaxed. One cell's values scatter about the glass's. Springs hindered gas molecules from forming while it was hot, and where there is Si they also hinder any O from bonding to C or H. The density is an input. So fast a quench leaves far more dangling bonds than a real film has, and the composition may really crystallise or unmix. VASP then calculated the cells in r²SCAN+rVV10 at one k-point, without spin. A cell counts as relaxed if no force is over 0.15 eV/Å. A learned potential proposes how the ions follow a strain or a field, and directions in which it slides are pinned. That can leave one cell's modulus a fifth too high. The moduli are Voigt's averages, an upper bound. Neighbours are counted within 0.4 Å of the sum of their covalent radii but not across four-membered rings, and their means are over the atoms other than hydrogen. The mean bond length averages each kind of bond's median, and leaves out bonds to hydrogen. The formation energy is from the elements' crystals and molecules, whose runs had their own cutoff and k-meshes, with no correction. The electrons' responses are plain r²SCAN's. The spectrum is of independent electrons on a finer mesh, with the empty bands raised by HSE06's shift. The index is at 633 nm, from ε∞ in a finite field, with that spectrum's dispersion. A defect's absorption can pull a cell's index below √ε∞.", "check_against_measurements": {"summary": "Against measurements on deposited films, at their measured densities, this method's mean error, and its root-mean-square error in a change, were: Young's modulus 15% high and 31% (9 cases, and 4 with no value); index 31% high and 76% (10 cases, and 7 with no value); dielectric constant κ 4% low and 23% (13 cases, and 1 with no value). Over amorphous materials of all sorts, they were 1% high and 2% for 50 bond lengths, and 1% high and 13% for 53 coordination numbers. The index did no better than predicting no change. No formation energy or thermal conductivity was compared.", "properties": {"Young's modulus": {"bar": "missed, with an error in a change of 31%, against a bar of 22% and 143% for predicting no change", "least_change_taken_as_resolved": "37%"}, "dielectric constant κ": {"bar": "missed, with an error in a change of 23%, against a bar of 15% and 40% for predicting no change", "least_change_taken_as_resolved": "27%"}, "mean bond length": {"bar": "missed, with an error in a change of 2.7% among films, against a bar of 2% and 22% for predicting no change", "least_change_taken_as_resolved": "4%"}, "mean coordination number": {"bar": "missed, with an error in a change of 13% (15% among films), against a bar of 10% and 69% for predicting no change", "least_change_taken_as_resolved": "17%"}}, "failed": {"refractive index": "an error in a change of 76%, against a bar of 3.5% and 18% for predicting no change"}}, "atoms_in_the_cell": {"H": 47, "N": 25, "Si": 61}, "density_g_per_cm3": 1.956, "youngs_modulus_gpa": 65.597, "mean_coordination": 3.698, "mean_bond_length_angstrom": 2.024, "formation_energy_ev_per_atom": -0.255, "pressure_gpa": 0.11, "bulk_modulus_gpa": 44.158, "shear_modulus_gpa": 26.188, "failures": [], "structure_from_the_learned_potential": {"cubic_cell_side_angstrom": 12.146, "positions_angstrom": {"H": [[1.992, 7.518, 2.948], [4.239, 8.679, 0.225], [10.31, 2.147, 9.562], [5.302, 2.75, 0.332], [8.418, 8.385, 2.912], [11.78, 5.91, 6.758], [7.659, 8.138, 11.764], [1.414, 4.587, 3.813], [4.788, 8.077, 6.231], [5.683, 4.345, 10.86], [3.084, 2.324, 0.966], [2.952, 7.452, 9.578], [9.359, 9.922, 11.093], [4.817, 1.898, 2.798], [1.898, 5.706, 7.741], [12.068, 11.019, 4.119], [0.945, 1.295, 3.25], [1.486, 10.768, 2.377], [7.117, 5.503, 7.026], [5.586, 6.346, 5.023], [6.066, 6.413, 2.24], [10.731, 9.027, 1.814], [9.047, 10.556, 7.567], [4.613, 2.696, 7.123], [4.102, 5.627, 3.25], [8.43, 5.964, 2.785], [1.147, 3.72, 6.022], [8.263, 9.072, 8.965], [4.104, 6.502, 7.669], [9.343, 5.145, 6.437], [11.155, 2.151, 4.988], [1.04, 6.401, 4.849], [6.179, 9.169, 10.25], [9.915, 0.04, 10.552], [0.128, 1.638, 1.338], [7.134, 1.825, 9.886], [9.339, 10.528, 3.638], [0.715, 3.824, 8.196], [5.498, 8.371, 3.454], [1.325, 3.725, 1.657], [2.404, 9.435, 4.163], [5.882, 7.674, 8.336], [0.312, 11.151, 0.81], [5.833, 5.989, 9.252], [11.454, 1.815, 7.382], [9.939, 3.07, 6.813], [7.91, 9.435, 0.677]], "N": [[3.491, 11.684, 6.932], [4.064, 10.216, 2.314], [8.389, 11.802, 0.543], [7.618, 9.178, 5.235], [2.965, 11.984, 4.142], [3.302, 5.126, 5.6], [2.918, 2.565, 4.462], [2.401, 0.665, 9.912], [5.556, 3.786, 4.464], [2.236, 10.093, 9.385], [4.693, 11.252, 9.696], [5.851, 10.143, 7.449], [7.467, 11.441, 10.023], [8.741, 0.973, 7.997], [5.196, 1.114, 5.253], [6.883, 10.465, 2.74], [0.837, 10.291, 6.49], [7.564, 11.841, 5.869], [2.879, 10.865, 11.955], [5.745, 10.78, 0.114], [1.069, 0.794, 5.808], [10.579, 11.897, 6.041], [6.0, 0.685, 7.878], [5.188, 10.52, 4.892], [7.465, 2.568, 6.189]], "Si": [[7.327, 0.676, 8.994], [6.062, 4.533, 9.432], [6.044, 10.607, 10.548], [4.279, 3.459, 8.337], [0.874, 7.042, 2.089], [5.981, 5.789, 0.892], [4.194, 11.845, 5.307], [11.576, 10.543, 5.438], [6.742, 3.594, 0.977], [2.135, 4.022, 4.964], [0.948, 3.493, 9.628], [0.488, 10.372, 9.834], [3.781, 3.045, 12.013], [2.842, 8.745, 8.511], [8.149, 9.652, 3.62], [4.903, 11.512, 8.0], [7.202, 10.65, 1.069], [8.158, 2.753, 2.623], [9.153, 8.056, 8.363], [8.693, 2.654, 7.462], [8.379, 3.109, 11.616], [3.732, 5.36, 0.278], [1.153, 10.345, 12.043], [10.702, 8.335, 4.92], [5.022, 8.61, 7.591], [11.457, 8.549, 8.903], [4.678, 5.285, 4.564], [2.646, 10.558, 3.231], [11.573, 1.942, 10.299], [8.912, 1.255, 0.897], [7.9, 6.696, 11.933], [9.033, 11.825, 6.831], [6.602, 10.389, 5.905], [0.154, 6.982, 5.872], [9.796, 3.924, 1.239], [8.054, 5.642, 5.861], [2.955, 2.319, 9.943], [3.27, 5.321, 7.331], [11.559, 1.206, 6.053], [4.209, 10.115, 0.619], [6.571, 1.089, 6.267], [1.686, 11.787, 6.982], [10.878, 7.774, 2.614], [8.858, 11.307, 11.064], [1.905, 1.16, 4.352], [9.151, 6.247, 9.977], [0.788, 5.333, 10.916], [0.954, 8.667, 7.192], [3.105, 11.3, 10.296], [11.379, 7.0, 10.673], [5.386, 9.841, 3.335], [9.354, 6.223, 1.638], [8.649, 7.944, 5.96], [1.461, 5.078, 1.056], [11.099, 2.021, 0.512], [7.271, 3.627, 4.79], [8.357, 4.051, 9.422], [0.916, 8.046, 0.018], [0.814, 0.379, 9.128], [4.627, 2.344, 4.191], [2.56, 6.775, 11.014]]}}, "structure_relaxed_by_dft": {"cubic_cell_side_angstrom": 12.146, "positions_angstrom": {"H": [[2.063, 7.571, 2.844], [4.218, 8.683, 0.206], [10.24, 2.119, 9.653], [5.621, 2.642, 1.116], [8.438, 8.3, 2.931], [11.716, 5.912, 6.792], [7.649, 8.134, 11.77], [1.52, 4.623, 3.727], [4.786, 8.064, 6.246], [5.681, 4.056, 10.901], [2.469, 2.461, 0.582], [2.903, 7.506, 9.587], [9.397, 9.976, 11.115], [4.806, 1.812, 2.809], [1.951, 5.653, 7.668], [12.026, 11.01, 4.087], [0.961, 1.32, 3.228], [1.459, 10.745, 2.383], [6.912, 5.573, 6.998], [5.669, 6.334, 4.813], [5.938, 6.606, 2.101], [10.77, 9.1, 1.86], [9.082, 10.516, 7.588], [4.661, 2.706, 7.073], [4.107, 5.439, 3.136], [8.504, 5.998, 2.804], [1.171, 3.794, 5.96], [8.183, 9.063, 8.937], [4.141, 6.504, 7.661], [9.198, 5.143, 6.669], [11.158, 2.156, 4.973], [1.029, 6.349, 4.877], [6.18, 9.178, 10.263], [9.886, 0.122, 10.59], [0.338, 1.558, 1.206], [7.15, 1.884, 9.874], [9.339, 10.462, 3.613], [0.359, 3.95, 8.095], [5.436, 8.33, 3.503], [1.279, 3.804, 1.676], [2.4, 9.425, 4.188], [5.865, 7.679, 8.389], [0.303, 11.244, 0.796], [5.801, 5.932, 9.442], [11.487, 1.803, 7.391], [9.969, 3.068, 6.868], [7.903, 9.487, 0.578]], "N": [[3.49, 11.683, 6.93], [4.046, 10.203, 2.319], [8.386, 11.85, 0.589], [7.61, 9.148, 5.241], [2.97, 11.977, 4.135], [3.387, 5.139, 5.539], [2.956, 2.56, 4.482], [2.354, 0.701, 9.855], [5.627, 3.737, 4.448], [2.215, 10.137, 9.38], [4.672, 11.255, 9.707], [5.828, 10.137, 7.451], [7.455, 11.464, 10.071], [8.748, 0.949, 8.022], [5.216, 1.092, 5.273], [6.874, 10.371, 2.724], [0.841, 10.285, 6.47], [7.572, 11.818, 5.908], [2.857, 10.883, 11.952], [5.72, 10.795, 0.13], [1.073, 0.789, 5.787], [10.59, 11.891, 6.055], [6.01, 0.673, 7.897], [5.204, 10.515, 4.887], [7.503, 2.552, 6.217]], "Si": [[7.329, 0.689, 9.027], [6.046, 4.465, 9.51], [6.027, 10.618, 10.565], [4.306, 3.446, 8.298], [0.939, 7.023, 2.032], [5.987, 5.765, 0.865], [4.198, 11.833, 5.306], [11.578, 10.538, 5.425], [6.765, 3.595, 1.168], [2.191, 4.052, 4.911], [0.846, 3.542, 9.447], [0.454, 10.392, 9.827], [3.644, 2.923, 11.906], [2.818, 8.786, 8.53], [8.149, 9.579, 3.611], [4.893, 11.518, 8.016], [7.194, 10.678, 1.068], [8.405, 2.911, 2.665], [9.129, 8.063, 8.373], [8.718, 2.641, 7.513], [8.431, 3.195, 11.775], [3.81, 5.244, 0.063], [1.131, 10.39, 12.057], [10.719, 8.317, 4.912], [5.014, 8.605, 7.61], [11.427, 8.569, 8.913], [4.74, 5.237, 4.463], [2.629, 10.543, 3.241], [11.566, 1.962, 10.285], [8.996, 1.3, 0.978], [7.914, 6.694, 11.959], [9.05, 11.798, 6.859], [6.607, 10.369, 5.914], [0.156, 6.952, 5.904], [10.018, 3.964, 1.219], [7.985, 5.642, 5.943], [2.848, 2.399, 9.831], [3.344, 5.312, 7.275], [11.568, 1.211, 6.043], [4.186, 10.117, 0.619], [6.591, 1.081, 6.29], [1.682, 11.785, 6.979], [10.952, 7.798, 2.585], [8.857, 11.354, 11.112], [1.921, 1.171, 4.337], [9.146, 6.224, 9.978], [0.795, 5.32, 10.848], [0.924, 8.667, 7.204], [3.075, 11.366, 10.298], [11.375, 6.986, 10.648], [5.363, 9.797, 3.341], [9.418, 6.237, 1.637], [8.656, 7.918, 5.967], [1.561, 5.057, 0.945], [11.236, 2.009, 0.527], [7.344, 3.619, 4.817], [8.357, 4.016, 9.501], [0.857, 8.095, 12.139], [0.761, 0.385, 9.105], [4.661, 2.307, 4.187], [2.534, 6.811, 11.051]]}}, "run_times": ["melt and quenches on learned NEPs in LAMMPS, and an anneal on PET-MAD-S 1.6, 6 runs (130 to 133 atoms): 3,449 to 21,379 s each on 4 vCPUs (AMD EPYC, Intel Xeon).", "r²SCAN+rVV10 relaxation in VASP, 6 runs (130 to 133 atoms): 388 to 1,487 s each on 16 vCPUs (AMD EPYC, Intel Xeon).", "r²SCAN response to a field in VASP, 4 runs (130 to 133 atoms): 673 to 2,766 s each on 16 vCPUs (AMD EPYC, Intel Xeon).", "r²SCAN response to a field in VASP (again, by damped steps, as the Born charges had missed their sum rule) (133 atoms): 8,099 s on 16 vCPUs (AMD EPYC).", "r²SCAN+rVV10 force constants in VASP, 4 runs (130 to 133 atoms): 930 to 1,354 s each on 16 vCPUs (AMD EPYC).", "r²SCAN+rVV10 elastic constants in VASP, 6 runs (130 to 133 atoms): 960 to 1,880 s each on 16 vCPUs (AMD EPYC, Intel Xeon).", "HSE06 levels in VASP, 4 runs (130 to 133 atoms): 108 to 184 s each on 16 vCPUs (AMD EPYC, Intel Xeon).", "r²SCAN optical spectrum in VASP, 4 runs (130 to 133 atoms): 377 to 761 s each on 16 vCPUs (AMD EPYC, Intel Xeon)."]}